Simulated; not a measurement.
{"formula": "C8H7BaNO5", "space_group": "P-1", "property": "band gap under pressure", "method": {"name": "r²SCAN+rVV10, from cells of slightly less and more volume with the shape and atoms relaxed, at 0 K", "program": "dft", "known_error": "In our tests of r²SCAN on nine mostly stiff crystals without moments, the gap's dE/d ln V was on average 1.0 eV from the measured one and its dE/dP 7 meV per GPa, though a soft crystal's error per GPa can be many times that."}, "notes": ["Its molecules, chains or layers are only weakly bound to one another, so the modulus, and any slope per GPa, is rough.", "The remaining notes are on the crystal's structure and ground state.", "The gap in r²SCAN+rVV10 is typically 20 to 30% too narrow, by our tests."], "structure": {"cell": {"a": 7.531, "b": 7.895, "c": 8.303, "alpha": 79.67, "beta": 65.43, "gamma": 84.99}, "sites": [["Ba", "2i", 0.0456, 0.1001, 0.2136], ["C", "2i", 0.2032, 0.7262, 0.3374], ["C", "2i", 0.2418, 0.4801, 0.5582], ["C", "2i", 0.2542, 0.2337, 0.792], ["C", "2i", 0.2578, 0.5427, 0.3851], ["C", "2i", 0.2818, 0.3071, 0.6038], ["C", "2i", 0.3246, 0.435, 0.2552], ["C", "2i", 0.344, 0.1989, 0.4748], ["C", "2i", 0.3744, 0.2631, 0.2971], ["O", "2i", 0.1449, 0.8236, 0.4555], ["O", "2i", 0.1743, 0.6667, 0.9074], ["O", "2i", 0.2151, 0.0737, 0.8433], ["O", "2i", 0.2164, 0.778, 0.1795], ["O", "2i", 0.2681, 0.3279, 0.8927], ["N", "2i", 0.4387, 0.154, 0.1686], ["H", "2i", 0.21, 0.545, 0.9001], ["H", "2i", 0.1965, 0.5653, 0.6567], ["H", "2i", 0.1906, 0.6926, 1.0113], ["H", "2i", 0.3425, 0.4855, 0.1192], ["H", "2i", 0.3731, 0.0637, 0.5108], ["H", "2i", 0.4674, 0.94, 0.8125], ["H", "2i", 0.4987, 0.7835, 0.9594]], "relaxed_in": "r²SCAN+rVV10", "starting_structure": "a measured one from the Crystallography Open Database"}, "values": {"gap_slope_with_pressure_meV_per_GPa": -90.8, "gap_slope_with_log_volume_eV": 2.22, "least_direct_gap_slope_with_log_volume_eV": 1.42, "hydrostatic_bulk_modulus_GPa": 24.4}, "ground_state": {"method": "r²SCAN+rVV10", "program": "dft", "energy_above_hull_meV_per_atom": 126, "band_gap_eV": 2.97, "magnetic_order": "none"}, "notes_on_the_results": {"notes": ["With 2% less and more volume (steps of 0.02 in ln V), and the shape and atoms relaxed, the pressure changes by +0.53 and −0.45 GPa, which is a bulk modulus of 24.4 GPa. Each 1% of volume changes a by 0.56%, b by 0.23% and c by 0.06%, and the angles too.", "The r²SCAN+rVV10 gap changes by −45 meV when squeezed and by +44 meV when stretched, so dE/d ln V is 2.22 eV and dE/dP is −90.8 meV per GPa.", "The least direct gap changes by −29 meV when squeezed and by +28 meV when stretched, so its dE/d ln V is 1.42 eV and its dE/dP is −58.2 meV per GPa."]}, "run_times": {"this_property": ["r²SCAN+rVV10 relaxation in a fixed cell, 11 runs (44 atoms, 96 k-points): from 27 s (2 steps) to 77 s (8 steps) on 16 vCPUs (AMD EPYC), summing to 11 min.", "r²SCAN+rVV10 single point with band energies, 3 runs (44 atoms, 3×3×3 k-mesh, bands at 50 k-points): 14 to 15 s each on 16 vCPUs (AMD EPYC), summing to 43 s.", "Together these used 3.0 vCPU-hours."]}}